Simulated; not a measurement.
{"formula": "Y2Ir3Si4", "space_group": "Cmce", "property": "relaxed structure and formation energy", "method": {"name": "r²SCAN", "program": "dft", "known_error": "On alloys and other crystals with few anions or none in our tests, it missed measured formation enthalpies by 0.05 eV per atom and volumes by 1.5% on average. Its competing phases and elements may have used any of our builds. Put on one zero, their energies agreed within 0.13 meV per atom in nine of ten, but about one magnetic run in fifty ended in another state."}, "notes": ["A learned potential took the relaxation's first steps, and DFT finished it. No distortion of lower symmetry was looked for, except any that an order of spins or orbitals brings, so the crystal may be unstable against one.", "The values with spin–orbit coupling rest on a further run, with no atom moved. All the others leave it out.", "The hull is built from a list of measured and predicted phases of these elements, in the same method. Most of those were relaxed by a learned potential and then loosely by DFT, which in a few left the potential's cell as it was.", "In our tests the cohesive energies of 22 transition metals missed by 0.4 eV per atom on average, and a compound carries its elements' errors in proportion.", "The states at the Fermi level are averaged over about 0.1 eV.", "A label such as Ir1 counts that element's sites, in the structure's order.", "The formation energy is relative to hcp Y (ferromagnetic in r²SCAN, unlike the real metal; the moments lower that metal by about 40 meV per Y atom), fcc Ir and diamond Si.", "Our list of phases has no other structure of this formula, so none was compared."], "values": {"formation_energy_eV_per_atom": -0.996, "energy_above_hull_meV_per_atom": 115, "cohesive_energy_eV_per_atom": 6.36, "band_gap_eV": 0.0, "states_at_fermi_level_per_eV_per_atom": 0.39, "unenhanced_sommerfeld_coefficient_mJ_per_K2_per_mol_of_atoms": 0.93, "density_g_per_cm3": 9.84, "volume_Å3_per_atom": 16.25, "magnetic_order": "none", "formation_energy_with_spin_orbit_eV_per_atom": -0.987, "band_gap_with_spin_orbit_eV": 0.0, "states_at_fermi_level_with_spin_orbit_per_eV_per_atom": 0.42, "dimensions_of_bonding": 3, "is_polar": false, "nearest_neighbours_Å": {"Ir–Si": 2.43, "Y–Si": 2.9}, "neighbours": {"Y": "8 Si at 2.90 to 3.23 Å, 7 Ir at 3.00 to 3.35 Å and 3 Y (1 at 3.40 and 2 at 3.56 Å)", "Ir1": "6 Si (4 at 2.45 and 2 at 2.66 Å) and 6 Y (4 at 3.27 and 2 at 3.29 Å)", "Ir2": "5 Si (1 at 2.43 and 4 at 2.51 Å), 2 Ir at 2.79 Å and 4 Y (2 at 3.00 and 2 at 3.35 Å)", "Si1": "3 Ir (1 at 2.43 and 2 at 2.45 Å), 4 Si (2 at 2.79 and 2 at 2.96 Å) and 4 Y (2 at 2.90 and 2 at 3.06 Å)", "Si2": "5 Ir (4 at 2.51 and 1 at 2.66 Å), 4 Y (1 at 2.94, 2 at 3.04 and 1 at 3.23 Å) and 2 Si at 2.96 Å"}, "lowest_mixture_of_other_formulas": [{"formula": "YIr2Si2", "space_group": "I4/mmm", "share_of_atoms": 0.556, "formation_energy_eV_per_atom": -1.175, "structure_is_from": "the Materials Project"}, {"formula": "Y2Ir3Si5", "space_group": "Ibam", "share_of_atoms": 0.278, "formation_energy_eV_per_atom": -1.048, "structure_is_from": "the Materials Project"}, {"formula": "Y2IrSi3", "space_group": "P6_3/mmc", "share_of_atoms": 0.167, "formation_energy_eV_per_atom": -1.006, "structure_is_by_analogy": true}], "energy_above_that_mixture_meV_per_atom": 115}, "structure": {"cell": {"a": 5.58, "b": 14.658, "c": 7.152}, "sites": [["Y", "8f", 0, 0.1065, 0.405], ["Ir", "4a", 0, 0, 0], ["Ir", "8e", 0.25, 0.2714, 0.25], ["Si", "8e", 0.25, 0.4368, 0.25], ["Si", "8f", 0, 0.1813, 0.0243]], "relaxed_in": "r²SCAN", "before_relaxation": {"source": "a calculated one from the Alexandria database", "space_group": "Cmce", "cell": {"a": 5.613, "b": 14.709, "c": 7.185}, "sites": [["Y", "8f", 0, 0.1061, 0.4056], ["Ir", "4a", 0, 0, 0], ["Ir", "8e", 0.25, 0.2718, 0.25], ["Si", "8e", 0.25, 0.4374, 0.25], ["Si", "8f", 0, 0.1807, 0.0243]]}}, "notes_on_the_results": {"notes": ["No lower state came from starting with parallel or opposed spins."]}, "run_times": {"relaxation_and_ground_state": ["The learned potential PET-MAD, first guess at the structure, which DFT may not use (18 atoms): 16 s on 4 vCPUs (AMD EPYC).", "r²SCAN single point, 3 runs (18 atoms): from 18 s (120 k-points, light settings) to 30 s (36 k-points, spin-polarised) on 4 vCPUs (Intel Xeon), summing to 67 s.", "r²SCAN single point, 10 runs: from 9 s (18 atoms, 192 k-points, light settings) to 78 s (36 atoms, 72 k-points, spin-polarised, light settings) on 16 vCPUs, summing to 4.6 min.", "r²SCAN relaxation (18 atoms, 144 k-points, 5 steps): 22 s on 16 vCPUs (Intel Xeon).", "r²SCAN single point with band energies (18 atoms, 160 k-points, bands at 152 k-points): 19 s on 16 vCPUs (Intel Xeon).", "r²SCAN single point with density of states (18 atoms, 72 k-points, 576-point k-mesh for the density of states): 8 s on 16 vCPUs (AMD EPYC).", "r²SCAN+SOC single point with density of states (18 atoms, 72 k-points, 576-point k-mesh for the density of states): 65 s on 16 vCPUs (Intel Xeon).", "Together these used 1.8 vCPU-hours."]}}